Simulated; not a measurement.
{"formula": "C8H18Cl6N10P6", "space_group": "P-1", "property": "orbital make-up of the electronic states", "method": {"name": "r²SCAN+rVV10, with Löwdin's projections of the states", "program": "our DFT code", "known_error": "In our tests on 61 crystals, our DFT code and VASP agreed within 0.05 eV on a centre and 1 point on a share nine times in ten, but another choice of orbitals often changes a share by 10 to 60% of itself, and typically moves a centre by 0.1 eV, or by 0.3 for an early metal's d and 0.7 for a metal's p."}, "notes": ["Our DFT code projects the states on free atoms' orbitals, made orthogonal by Löwdin's method, and our own script averages over energy, so counts and shares are approximate.", "A shell's centre is the mean energy of the middle 80% of its filled states, over all its element's atoms, and its marks are the means around their 10% and 90% points. Its count includes its share of the bonds, so a formally empty shell has one too.", "What a shell has below the lowest energy that is counted, as in the 2s bands of N, O and F, is left out, so its count can be short.", "Energies are from the valence-band top, and states are counted down to −12 eV. A shell may have gaps between its marks, so its centre is a mean and needn't be a level. Weight in a distant band can pull a mark far out, and the centre too.", "The shares of the highest filled and the lowest empty state are means over any states that are degenerate with them. Those within 0.3 eV can differ, since a flatter band nearby can outweigh that state.", "The remaining notes are on the crystal's structure and ground state.", "In a crystal of molecules, the gap in r²SCAN+rVV10 was typically 35 to 45% narrower than by G₀W₀ in our tests."], "caution": "Some of these results are doubtful; see the notes after them.", "structure": {"cell": {"a": 8.517, "b": 8.727, "c": 9.393, "alpha": 114.57, "beta": 94.56, "gamma": 114.29}, "sites": [["C", "2i", 0.0864, 0.0405, 0.3396], ["C", "2i", 0.1532, 0.0666, 0.1996], ["C", "2i", 0.2107, 0.3805, 0.5606], ["C", "2i", 0.3592, 0.1804, 0.254], ["H", "2i", 0.045, 0.967, 0.6636], ["H", "2i", 0.0712, 0.9055, 0.3296], ["H", "2i", 0.0713, 0.3484, 0.5538], ["H", "2i", 0.1018, 0.1456, 0.1639], ["H", "2i", 0.1029, 0.9247, 0.0919], ["H", "2i", 0.2569, 0.4508, 0.4871], ["H", "2i", 0.2944, 0.4796, 0.688], ["H", "2i", 0.4111, 0.1573, 0.149], ["H", "2i", 0.4068, 0.3349, 0.3237], ["P", "2i", 0.3218, 0.5972, 0.1694], ["P", "2i", 0.3959, 0.183, 0.5415], ["P", "2i", 0.4697, 0.0142, 0.7134], ["N", "2i", 0.214, 0.1988, 0.5019], ["N", "2i", 0.3504, 0.0011, 0.5674], ["N", "2i", 0.3802, 0.7761, 0.1407], ["N", "2i", 0.442, 0.1287, 0.36], ["N", "2i", 0.4477, 0.6122, 0.3123], ["Cl", "2i", 0.0688, 0.5087, 0.1934], ["Cl", "2i", 0.2713, 0.3635, 0.9576], ["Cl", "2i", 0.3, 0.8877, 0.82]], "relaxed_in": "r²SCAN+rVV10", "starting_structure": "a measured one from the Crystallography Open Database"}, "values": {"filled_shells": {"C 2p": {"electrons_per_atom": 3.0, "centre_eV": -4.78, "lower_mark_eV": -8.1, "upper_mark_eV": -2.2}, "H 1s": {"electrons_per_atom": 0.7, "centre_eV": -4.88, "lower_mark_eV": -9.6, "upper_mark_eV": -2.0}, "P 3p": {"electrons_per_atom": 1.5, "centre_eV": -6.51, "lower_mark_eV": -9.8, "upper_mark_eV": -3.1}, "N 2p": {"electrons_per_atom": 4.1, "centre_eV": -3.64, "lower_mark_eV": -9.0, "upper_mark_eV": -0.6}, "Cl 3p": {"electrons_per_atom": 5.2, "centre_eV": -3.33, "lower_mark_eV": -6.3, "upper_mark_eV": -1.8}}, "shares_within_0.3_eV_of_the_valence_band_top_percent": {"N 2p": 69, "C 2p": 12, "H 1s": 10, "P 3p": 2, "Cl 3p": 2, "the rest": 6}, "shares_within_0.3_eV_of_the_conduction_band_bottom_percent": {"Cl 3p": 33, "P 3p": 20, "N 2p": 4, "H 1s": 1, "C 2p": 1, "the rest": 42}, "shares_of_the_highest_filled_state_percent": {"N 2p": 69, "C 2p": 13, "H 1s": 10, "P 3p": 1, "Cl 3p": 1, "the rest": 6}, "shares_of_the_lowest_empty_state_percent": {"Cl 3p": 33, "P 3p": 20, "N 2p": 4, "H 1s": 1, "the rest": 42}}, "ground_state": {"method": "r²SCAN+rVV10", "program": "our DFT code", "energy_above_hull_meV_per_atom": 158, "magnetic_order": "none"}, "notes_on_the_results": {"notes": ["The rest of the states lies in shells that aren't named, such as most elements' outer s, or in no orbital, as between the atoms. At the conduction-band bottom it is so large that the named shells are a poor description."]}, "run_times": {"this_property": ["Our DFT code, r²SCAN+rVV10 single point with density of states (48 atoms, 48 k-points, 448-point k-mesh for the density of states): 2.0 min on 16 vCPUs (AMD EPYC)."]}}